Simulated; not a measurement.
{"formula": "Sr2FeScO5", "space_group": "Cmc2_1", "property": "effective masses", "method": {"name": "r²SCAN+U without spin–orbit coupling or phonons, as the bare bands' conductivity masses, averaged over each edge's carriers at 300 K", "program": "The DFT code and BoltzTraP2 26.3.1"}, "notes": ["A carrier's mass is the harmonic mean over directions.", "The distance to the next band is the least at one k-point, among the states within 0.1 eV of the edge.", "The moments are held in their order, which a real crystal may have lost at 300 K. Another order, even of nearly the same energy, can halve or double a heavy mass.", "Values are capped at 50 mₑ. A heavier mass is only rough, and the interpolation's noise can make it far too light.", "These masses can depend strongly on the U, and with the same U two codes differed by a quarter in one of our tests. Real carriers in such a crystal may hop as small polarons, which are left out.", "The remaining notes are on the crystal's structure and ground state.", "In our tests on oxides, the gap in r²SCAN with a U missed measured ones by 0.5 eV on average, and was about as often too wide as too narrow.", "r²SCAN+U can choose the wrong magnetic order, or give one to a crystal that really has none."], "caution": "Some of these results are doubtful; see the notes after them.", "structure": {"cell": {"a": 3.279, "b": 13.932, "c": 10.551}, "sites": [["Sr", "4a", 0, 0.1182, 0], ["Sr", "4a", 0, 0.135, 0.4235], ["Fe", "4a", 0, 0.4924, 0.2361], ["Sc", "4a", 0, 0.2176, 0.7027], ["O", "4a", 0, 0.0567, 0.6726], ["O", "4a", 0, 0.2853, 0.0714], ["O", "4a", 0, 0.2986, 0.3311], ["O", "4a", 0, 0.3712, 0.7008], ["O", "4a", 0, 0.4991, 0.9124]], "relaxed_in": "r²SCAN+U (U = 2.5 eV on Fe)", "starting_structure": "a calculated one from the Alexandria database"}, "values": {"electron_mass_mₑ": "over 50", "electron_masses_by_direction_mₑ": {"along a": "over 50", "along c": "over 50", "along b": "over 50"}, "electron_density_of_states_mass_mₑ": 21, "effective_density_of_conduction_states_at_300_K_per_cm3": 2.3e+21, "distance_to_the_next_conduction_band_of_its_spin_eV": 0.0, "hole_mass_mₑ": 2.8, "hole_masses_by_direction_mₑ": {"along c": 1.4, "along a": 3.3, "along b": 33}, "hole_density_of_states_mass_mₑ": 3.3, "effective_density_of_valence_states_at_300_K_per_cm3": 1.5e+20, "distance_to_the_next_valence_band_of_its_spin_eV": 0.07}, "ground_state": {"method": "r²SCAN+U", "program": "dft", "energy_above_hull_meV_per_atom": 49, "magnetic_order": "antiferromagnetic"}, "notes_on_the_results": {"notes": ["Electrons: 68 mₑ along a, 71 along c and 89 along b, with a harmonic mean of 75. Their density-of-states mass, with all bands and valleys, is 20.6 mₑ. At the edge's own wavevector, the next band of its spin lies 0.03 eV higher. Among the states within 0.1 eV of the edge, that vertical distance falls to zero.", "The magnetic cell is twice as large as the crystal's primitive cell. That folds the bands, so the next band can be the same one, brought from another wavevector.", "The remaining notes are on the crystal's structure and ground state.", "The crystal's relaxation moved far from the starting structure."], "on_the_method": {"known_error": "We have no test on magnets or on bands as narrow as its electrons', whose masses depend strongly on the functional and the U, and whose real carriers often hop as small polarons."}}, "run_times": {"this_property": ["r²SCAN+U single point with band energies, 7 runs (36 atoms, 90 k-points, spin-polarised): from 2.2 min (bands at 42 k-points) to 4.4 min (bands at 160 k-points) on 16 vCPUs (AMD EPYC), summing to 24 min.", "BoltzTraP2, band interpolation and Boltzmann transport (36 atoms, 36 bands, 487 irreducible k-points): 8 s on 4 vCPUs (Intel Xeon).", "Together these used 6.4 vCPU-hours."]}}